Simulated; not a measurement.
{"formula": "La2RuC4", "space_group": "Ibam", "property": "Bader charges", "method": {"name": "r²SCAN, with Bader's analysis of the density", "program": "our DFT code", "known_error": "In our tests on over 100 crystals, our DFT code's and VASP's mean charges of an element differed by 0.01 e in the median, and by about 0.3 e at most, in perchlorates, where our DFT code's match a calculation with all the electrons."}, "notes": ["Sites are numbered by element in the order of the structure's list, and are given only where an element's atoms differ by 0.05 e or more.", "A Bader charge is not an oxidation state: in a salt it's usually smaller, and in an alloy it also counts how the atoms share the space.", "Our own script averages the atoms' charges, and gives any maximum of the density on a bond between two like atoms of a non-metal or metalloid to those atoms.", "Electrons between the atoms, as in an electride, count as an atom's unless the density has a maximum there."], "structure": {"cell": {"a": 7.919, "b": 10.237, "c": 5.466}, "sites": [["La", "8j", 0.152, 0.3497, 0], ["Ru", "4a", 0, 0, 0.25], ["C", "8j", 0.1687, 0.0729, 0], ["C", "8j", 0.1714, 0.6203, 0]], "relaxed_in": "r²SCAN", "starting_structure": "a calculated one from the Alexandria database"}, "values": {"mean_charges_e": {"La": 1.74, "Ru": 0.31, "C": -0.95}, "charges_of_unlike_sites_e": {"C1": -0.83, "C2": -1.06}, "mean_basin_volumes_Å3": {"La": 20.7, "Ru": 18.6, "C": 12.7}}, "ground_state": {"method": "r²SCAN", "program": "our DFT code", "energy_above_hull_meV_per_atom": 19, "magnetic_order": "none"}, "run_times": {"this_property": ["Our DFT code, r²SCAN single point with Bader charges (14 atoms, 500 k-points): 14 s on 16 vCPUs (AMD EPYC)."]}}